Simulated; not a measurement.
{"formula": "C11H19N3O3", "space_group": "P1", "property": "electric field gradients and quadrupole couplings", "method": {"name": "r²SCAN+rVV10", "program": "dft", "known_error": "In our tests on 74 crystals, 83 quadrupole couplings of various elements lay typically 10% from the measured ones, and within 25% four times in five, though small ones can be far off."}, "notes": ["The gradients are for atoms at rest. Vzz is the tensor's principal value of largest size. A coupling is the size of eQVzz/h, for the isotope's tabulated quadrupole moment Q (Stone, IAEA, INDC(NDS)-0833, 2021). A site's number counts its element's sites in the structure's order.", "Our tests had no ²H, and no ¹⁴N in a molecule. Where water or a CH₃, NH₃ or NH₄ group turns, a measured coupling is an average, and can be far smaller.", "The remaining notes are on the crystal's structure and ground state.", "In a crystal of molecules, the gap in r²SCAN+rVV10 was typically 35 to 45% narrower than by G₀W₀ in our tests."], "values": {"sites": {"C1": {"Vzz_1e21_V_per_m2": 3.08, "asymmetry": 0.47}, "C2": {"Vzz_1e21_V_per_m2": 1.15, "asymmetry": 0.53}, "C3": {"Vzz_1e21_V_per_m2": 1.03, "asymmetry": 0.16}, "C4": {"Vzz_1e21_V_per_m2": 0.86, "asymmetry": 0.22}, "C5": {"Vzz_1e21_V_per_m2": 3.1, "asymmetry": 0.35}, "C6": {"Vzz_1e21_V_per_m2": 3.84, "asymmetry": 0.48}, "C7": {"Vzz_1e21_V_per_m2": 3.22, "asymmetry": 0.57}, "C8": {"Vzz_1e21_V_per_m2": 3.52, "asymmetry": 0.38}, "C9": {"Vzz_1e21_V_per_m2": 2.07, "asymmetry": 0.66}, "C10": {"Vzz_1e21_V_per_m2": 1.31, "asymmetry": 0.15}, "C11": {"Vzz_1e21_V_per_m2": 2.67, "asymmetry": 0.23}, "H1": {"Vzz_1e21_V_per_m2": 2.78, "asymmetry": 0.05, "isotope": "2H", "quadrupole_coupling_size_MHz": 0.192, "highest_NQR_line_MHz": 0.147}, "H2": {"Vzz_1e21_V_per_m2": 2.85, "asymmetry": 0.06, "isotope": "2H", "quadrupole_coupling_size_MHz": 0.197, "highest_NQR_line_MHz": 0.15}, "H3": {"Vzz_1e21_V_per_m2": 2.71, "asymmetry": 0.03, "isotope": "2H", "quadrupole_coupling_size_MHz": 0.187, "highest_NQR_line_MHz": 0.142}, "H4": {"Vzz_1e21_V_per_m2": 2.69, "asymmetry": 0.03, "isotope": "2H", "quadrupole_coupling_size_MHz": 0.186, "highest_NQR_line_MHz": 0.141}, "H5": {"Vzz_1e21_V_per_m2": 2.83, "asymmetry": 0.02, "isotope": "2H", "quadrupole_coupling_size_MHz": 0.195, "highest_NQR_line_MHz": 0.147}, "H6": {"Vzz_1e21_V_per_m2": 2.84, "asymmetry": 0.04, "isotope": "2H", "quadrupole_coupling_size_MHz": 0.196, "highest_NQR_line_MHz": 0.149}, "H7": {"Vzz_1e21_V_per_m2": 2.83, "asymmetry": 0.05, "isotope": "2H", "quadrupole_coupling_size_MHz": 0.195, "highest_NQR_line_MHz": 0.149}, "H8": {"Vzz_1e21_V_per_m2": 2.79, "asymmetry": 0.03, "isotope": "2H", "quadrupole_coupling_size_MHz": 0.193, "highest_NQR_line_MHz": 0.146}, "H9": {"Vzz_1e21_V_per_m2": 2.73, "asymmetry": 0.08, "isotope": "2H", "quadrupole_coupling_size_MHz": 0.189, "highest_NQR_line_MHz": 0.145}, "H10": {"Vzz_1e21_V_per_m2": 2.8, "asymmetry": 0.06, "isotope": "2H", "quadrupole_coupling_size_MHz": 0.193, "highest_NQR_line_MHz": 0.148}, "H11": {"Vzz_1e21_V_per_m2": 2.79, "asymmetry": 0.07, "isotope": "2H", "quadrupole_coupling_size_MHz": 0.193, "highest_NQR_line_MHz": 0.148}, "H12": {"Vzz_1e21_V_per_m2": 2.65, "asymmetry": 0.05, "isotope": "2H", "quadrupole_coupling_size_MHz": 0.183, "highest_NQR_line_MHz": 0.14}, "H13": {"Vzz_1e21_V_per_m2": 2.99, "asymmetry": 0.18, "isotope": "2H", "quadrupole_coupling_size_MHz": 0.207, "highest_NQR_line_MHz": 0.164}, "H14": {"Vzz_1e21_V_per_m2": 2.82, "asymmetry": 0.04, "isotope": "2H", "quadrupole_coupling_size_MHz": 0.195, "highest_NQR_line_MHz": 0.148}, "H15": {"Vzz_1e21_V_per_m2": 3.09, "asymmetry": 0.22, "isotope": "2H", "quadrupole_coupling_size_MHz": 0.214, "highest_NQR_line_MHz": 0.172}, "H16": {"Vzz_1e21_V_per_m2": 2.81, "asymmetry": 0.03, "isotope": "2H", "quadrupole_coupling_size_MHz": 0.194, "highest_NQR_line_MHz": 0.147}, "H17": {"Vzz_1e21_V_per_m2": 2.8, "asymmetry": 0.03, "isotope": "2H", "quadrupole_coupling_size_MHz": 0.193, "highest_NQR_line_MHz": 0.147}, "H18": {"Vzz_1e21_V_per_m2": 2.73, "asymmetry": 0.04, "isotope": "2H", "quadrupole_coupling_size_MHz": 0.189, "highest_NQR_line_MHz": 0.143}, "H19": {"Vzz_1e21_V_per_m2": 2.73, "asymmetry": 0.05, "isotope": "2H", "quadrupole_coupling_size_MHz": 0.188, "highest_NQR_line_MHz": 0.144}, "O1": {"Vzz_1e21_V_per_m2": -13.7, "asymmetry": 0.41, "isotope": "17O", "quadrupole_coupling_size_MHz": 8.49, "highest_NQR_line_MHz": 2.47}, "O2": {"Vzz_1e21_V_per_m2": -12.6, "asymmetry": 0.25, "isotope": "17O", "quadrupole_coupling_size_MHz": 7.82, "highest_NQR_line_MHz": 2.32}, "O3": {"Vzz_1e21_V_per_m2": -13.8, "asymmetry": 0.46, "isotope": "17O", "quadrupole_coupling_size_MHz": 8.56, "highest_NQR_line_MHz": 2.47}, "N1": {"Vzz_1e21_V_per_m2": -6.35, "asymmetry": 0.57, "Vzz_axis": "at 88° to the line to its nearest atom, an H", "isotope": "14N", "quadrupole_coupling_size_MHz": 3.14, "highest_NQR_line_MHz": 2.8}, "N2": {"Vzz_1e21_V_per_m2": -7.14, "asymmetry": 0.4, "Vzz_axis": "at 89° to the line to its nearest atom, an H", "isotope": "14N", "quadrupole_coupling_size_MHz": 3.53, "highest_NQR_line_MHz": 3.0}, "N3": {"Vzz_1e21_V_per_m2": -8.43, "asymmetry": 0.2, "Vzz_axis": "at 85° to its shortest bond (to C)", "isotope": "14N", "quadrupole_coupling_size_MHz": 4.17, "highest_NQR_line_MHz": 3.33}}}, "structure": {"cell": {"a": 5.569, "b": 7.221, "c": 8.06, "alpha": 107.35, "beta": 92.27, "gamma": 105.06}, "sites": [["C", "1a", 0, 0, 0], ["C", "1a", -0.0119, 0.9317, 0.6651], ["C", "1a", 0.1973, 0.4158, 0.2798], ["C", "1a", 0.284, 0.4611, 0.7656], ["C", "1a", 0.4495, 0.0241, 0.4042], ["C", "1a", 0.4649, 0.6663, 0.8499], ["C", "1a", 0.7282, 0.0971, 0.888], ["C", "1a", 0.7574, 0.2899, 0.3328], ["C", "1a", 0.8384, 0.9162, 0.8159], ["C", "1a", 0.8605, 0.5195, 0.1493], ["C", "1a", 0.9246, 0.3457, 0.1959], ["H", "1a", 0.0762, 0.8089, 0.6288], ["H", "1a", 0.1356, 0.0737, 0.7017], ["H", "1a", 0.1073, 0.4781, 0.7171], ["H", "1a", 0.2019, 0.0412, 0.9971], ["H", "1a", 0.2189, 0.5367, 0.4035], ["H", "1a", 0.255, 0.2933, 0.3066], ["H", "1a", 0.2463, 0.3857, 0.8644], ["H", "1a", 0.3194, 0.4729, 0.1927], ["H", "1a", 0.2612, 0.0407, 0.3855], ["H", "1a", 0.3558, 0.3684, 0.6577], ["H", "1a", 0.4308, 0.8631, 0.3743], ["H", "1a", 0.5289, 0.1036, 0.5404], ["H", "1a", 0.5911, 0.004, 0.1635], ["H", "1a", 0.6734, 0.4714, 0.0778], ["H", "1a", 0.6845, 0.6121, 0.6553], ["H", "1a", 0.8717, 0.6419, 0.2705], ["H", "1a", 0.8641, 0.9192, 0.5513], ["H", "1a", 0.946, 0.9051, 0.0832], ["H", "1a", 0.9962, 0.5751, 0.0687], ["O", "1a", 0.431, 0.7818, 0.9894], ["O", "1a", 0.5641, 0.1545, 0.8337], ["O", "1a", 0.7702, 0.4192, 0.4763], ["N", "1a", 0.6105, 0.1002, 0.2883], ["N", "1a", 0.6608, 0.718, 0.7646], ["N", "1a", 0.8923, 0.1728, 0.0382]], "relaxed_in": "r²SCAN+rVV10", "starting_structure": "a measured one from the Crystallography Open Database"}, "ground_state": {"method": "r²SCAN+rVV10", "program": "dft", "energy_above_hull_meV_per_atom": 133, "magnetic_order": "none"}, "notes_on_the_results": {"notes": ["By Löwdin's projections, N1's p orbital along the axis of Vzz holds 1.58 electrons, and the two across it 1.24 each on average; N2's p orbital along the axis of Vzz holds 1.61 electrons, and the two across it 1.24 each on average; N3's p orbital along the axis of Vzz holds 1.58 electrons, and the two across it 1.18 each on average. These counts move charge from anions to cations, so they compare only between sites with like neighbours, and to about 0.03 electron. In our tests such counts followed large changes of a gradient, but not always those of about 10%.", "The remaining notes are on the crystal's structure and ground state.", "Its volume ends 7% smaller than in the measured structure from which it began. The calculation leaves out thermal and zero-point expansion."]}, "run_times": {"this_property": ["r²SCAN+rVV10 single point with electric field gradients (36 atoms, 140 k-points): 22 s on 16 vCPUs (AMD EPYC).", "r²SCAN+rVV10 single point (36 atoms, 140 k-points): 32 s on 16 vCPUs (AMD EPYC).", "Together these used 14 vCPU-minutes."]}}